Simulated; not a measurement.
{"formula": "Rb4Sc3PuTe8", "space_group": "R-3m", "property": "effective masses", "method": {"name": "r²SCAN+rVV10 without spin–orbit coupling or phonons, as the bare bands' conductivity masses, averaged over each edge's carriers at 300 K", "program": "The DFT code and BoltzTraP2 26.3.1", "known_error": "We have no test on magnets or on bands as narrow as its electrons', whose masses depend strongly on the functional, and whose real carriers often hop as small polarons."}, "notes": ["A carrier's mass is the harmonic mean over directions.", "The distance to the next band is the least at one k-point, among the states within 0.1 eV of the edge.", "The masses are averaged over magnetic domains.", "The moments are held in their order, which a real crystal may have lost at 300 K. Another order, even of nearly the same energy, can halve or double a heavy mass.", "Values are capped at 50 mₑ. A heavier mass is only rough, and the interpolation's noise can make it far too light.", "The calculated cell is nearly 8 copies of a smaller one. That folds the bands, so the next band can be the same one, brought from another wavevector.", "In reality an actinide's 5f bands are much changed by spin–orbit coupling and by correlation, which are left out, so the figures for any edge that is made of them are only a rough guide.", "The remaining notes are on the crystal's structure and ground state.", "A partly filled 5f shell has several states in r²SCAN, and a calculation can end in one that is up to 0.1 eV per atom above the lowest, with another gap and another ranking of the magnetic orders.", "With moments on an open 5f shell, the gap in r²SCAN+rVV10 was typically one to two thirds of HSE06's in our tests, both without spin–orbit coupling, which may narrow them.", "r²SCAN+rVV10 can choose the wrong magnetic order, or give one to a crystal that really has none."], "caution": "Some of these results are doubtful; see the notes after them.", "values": {"electron_mass_mₑ": 11, "electron_masses_by_direction_mₑ": {"in the ab plane": 7.2, "along c": "over 50"}, "electron_density_of_states_mass_mₑ": 7.5, "effective_density_of_conduction_states_at_300_K_per_cm3": 5.2e+20, "distance_to_the_next_conduction_band_of_its_spin_eV": 0.0, "hole_mass_mₑ": 0.59, "hole_masses_by_direction_mₑ": {"in the ab plane": 0.41, "along c": 5.4}, "hole_density_of_states_mass_mₑ": 0.89, "effective_density_of_valence_states_at_300_K_per_cm3": 2.1e+19, "distance_to_the_next_valence_band_of_its_spin_eV": 0.11}, "structure": {"cell": {"a": 8.769, "c": 25.152}, "sites": [["Rb", "3a", 0, 0, 0], ["Rb", "9e", 0.5, 0, 0], ["Sc", "9d", 0.5, 0, 0.5], ["Pu", "3b", 0, 0, 0.5], ["Te", "6c", 0, 0, 0.2301], ["Te", "18h", 0.1593, 0.8407, 0.1015]], "relaxed_in": "r²SCAN+rVV10", "starting_structure": "a calculated one from the Alexandria database"}, "ground_state": {"method": "r²SCAN+rVV10", "program": "dft", "energy_above_hull_meV_per_atom": 10, "magnetic_order": "antiferromagnetic", "kind_of_order_is_decided_in_this_method": false}, "notes_on_the_results": {"notes": ["Electrons: 7.21 mₑ in the ab plane and 190 along c, with a harmonic mean of 10.6. Their density-of-states mass, with all bands and valleys, is 7.51 mₑ. At the edge's own wavevector, the next band of its spin lies 0.14 eV higher. Among the states within 0.1 eV of the edge, that vertical distance falls to zero.", "The gap of these bands, 0.74 eV, is well under HSE06's, 1.59, so their edges may be other states than the real ones, or have other shapes.", "The remaining notes are on the crystal's structure and ground state.", "The ground state's moments on plutonium are the spins alone, without the orbital moments that spin–orbit coupling brings. The real moments on plutonium, and their order, may be quite different, or they may vanish.", "In its magnetic order, a distortion strains the crystal by up to 0.3%, which is averaged out in the structure that is given.", "The ground state's band edges weren't searched for again with spin–orbit coupling, so its gap with that may be too wide."]}, "run_times": {"this_property": ["r²SCAN+rVV10 single point with band energies, 7 runs (32 atoms, 48 k-points, spin-polarised): from 3.3 min (bands at 21 k-points) to 30 min (bands at 320 k-points) on 16 vCPUs, summing to 2.0 h.", "BoltzTraP2, band interpolation and Boltzmann transport (32 atoms, 20 bands, 651 irreducible k-points): 15 s on 4 vCPUs (AMD EPYC).", "Together these used 32 vCPU-hours."]}}